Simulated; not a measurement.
{"series": "Cr through openings in monolayer 1H-TaS₂", "what_changes": "the opening", "about": "These values are gathered from the members' own records, and the series may have further members that aren't given here. A pair of members is compared in the methods that have both. The methods disagree on it if two put it in opposite orders, each by more than any stated margin, and it's otherwise too close to tell if one is within that margin. Signs are counted likewise. A percentage is null where the mean size is within the margin. Agreement between methods doesn't show that they're right.", "quantities": [{"quantity": "the barrier for one neutral atom to pass through, from where it lands on the upper face (0 where it falls into the opening; a low one can hide a deep trap, as it leaves out the energy to get away), in eV", "methods_and_checks": ["Plane-wave PAW DFT in our DFT code, on a neutral, free-standing sheet. r²SCAN+rVV10 (in TaS₂ and NbS₂, rev-vdW-DF2) relaxed the minima and paths, which the learned potential PET-MAD-S 1.6 proposed, and the other functionals are single points at its structures. The barriers are unchecked, as we found no measured one for a metal's passage through a known opening. Against related measurements, mostly on supported sheets or bulk crystals, r²SCAN+rVV10 missed two of our marks. Taking a top under the free atom's energy plus 0.3 eV as passable, it gave 4 of 5 reported outcomes (3 of them inferred with DFT's help), but not the only one that was blocked, Au at bilayer silica. For K on graphene it gave a binding 46% (0.46 eV) stronger, and a height just over 7% lower, than those on graphite, against marks of 25% and 7%. It met our marks on 6 bond lengths in graphene's holes (1.2% off on average; 4 are EXAFS fits of N-doped carbon powders) and on adatoms' sites and magnetism (5 of 6 right, but not Co's site). The search can miss a lower path or minimum. A second one, with other random starts and twice the effort, moved 5 of 58 random cases' barriers by over 0.1 eV: one down by 0.4 eV (53%), and four up by 8 to 14%. Another learned potential led DFT to a barrier over 0.1 eV lower in 2 of 27 (by 4 to 5%), and to such a deeper minimum in 1 of 28 (by 7% of its binding). Cells about twice as large moved 10 barriers by 0.05 eV on average (1.5% of their mean, but 45% of the smallest), and their binding energies by up to 7%, though the cases that depend most on the k-mesh weren't among them. In 4 cases VASP, on the same structures, differed by up to 0.02 eV in the barrier (at most 8%) and up to 0.13 eV in the binding energy (29% of that one)."], "members": [{"member": "O in place of one S of the upper face", "rev-vdW-DF2": 2.68, "r²SCAN+rVV10": 3.19, "RPBE": 2.75}, {"member": "no defect", "note": "In rev-vdW-DF2 the cell's moment is 3 μB at the upper landing and 1 at the top, so the barrier assumes that the spin changes freely on the way.", "rev-vdW-DF2": 2.99, "r²SCAN+rVV10": 3.73, "RPBE": 3.15}, {"member": "one S vacancy in the upper face", "note": "A trap lies on the path, out of which the atom has to climb about 2.3 eV in rev-vdW-DF2, more than the barrier from above. In rev-vdW-DF2 the cell's moment is 3 μB at the upper landing and 1 at the top, so the barrier assumes that the spin changes freely on the way.", "rev-vdW-DF2": 1.93, "r²SCAN+rVV10": 2.56, "RPBE": 2.0}, {"member": "one Ta vacancy", "note": "From above the atom relaxes as far as it does from below, so no barrier was found on the way in. What holds it back is the depth of its minimum. In rev-vdW-DF2 the opening holds the atom 4.9 eV more tightly than the perfect sheet does, so getting away costs more than passing.", "rev-vdW-DF2": 0.0}, {"member": "two S vacancies, one in each face and as close as they can be", "rev-vdW-DF2": 1.93, "r²SCAN+rVV10": 2.47, "RPBE": 2.28}], "agreement": {"margin": 0.1, "all methods": {"on_each_member's_sign": {"agree": 4, "disagree": 0}, "on_each_pair's_order": {"agree": 5, "disagree": 0, "too_close_to_tell": 1}}, "r²SCAN+rVV10 against rev-vdW-DF2": {"on_each_member's_sign": {"agree": 4, "disagree": 0}, "on_each_pair's_order": {"agree": 5, "disagree": 0, "too_close_to_tell": 1}, "mean_difference": 0.605, "mean_absolute_difference_as_percent_of_the_mean_size": 25.4, "mean_absolute_difference_in_changes_between_members_as_percent_of_their_mean_size": 19.8}, "RPBE against rev-vdW-DF2": {"on_each_member's_sign": {"agree": 4, "disagree": 0}, "on_each_pair's_order": {"agree": 5, "disagree": 0, "too_close_to_tell": 1}, "mean_difference": 0.162, "mean_absolute_difference_as_percent_of_the_mean_size": 6.8, "mean_absolute_difference_in_changes_between_members_as_percent_of_their_mean_size": 23.7}}}, {"quantity": "the atom's binding energy in the deepest minimum that was found at the opening with the sheet's atoms in their places, from the free atom (positive where it binds), in eV", "methods_and_checks": ["Plane-wave PAW DFT in our DFT code, on a neutral, free-standing sheet. r²SCAN+rVV10 (in TaS₂ and NbS₂, rev-vdW-DF2) relaxed the minima and paths, which the learned potential PET-MAD-S 1.6 proposed, and the other functionals are single points at its structures. The barriers are unchecked, as we found no measured one for a metal's passage through a known opening. Against related measurements, mostly on supported sheets or bulk crystals, r²SCAN+rVV10 missed two of our marks. Taking a top under the free atom's energy plus 0.3 eV as passable, it gave 4 of 5 reported outcomes (3 of them inferred with DFT's help), but not the only one that was blocked, Au at bilayer silica. For K on graphene it gave a binding 46% (0.46 eV) stronger, and a height just over 7% lower, than those on graphite, against marks of 25% and 7%. It met our marks on 6 bond lengths in graphene's holes (1.2% off on average; 4 are EXAFS fits of N-doped carbon powders) and on adatoms' sites and magnetism (5 of 6 right, but not Co's site). The search can miss a lower path or minimum. A second one, with other random starts and twice the effort, moved 5 of 58 random cases' barriers by over 0.1 eV: one down by 0.4 eV (53%), and four up by 8 to 14%. Another learned potential led DFT to a barrier over 0.1 eV lower in 2 of 27 (by 4 to 5%), and to such a deeper minimum in 1 of 28 (by 7% of its binding). Cells about twice as large moved 10 barriers by 0.05 eV on average (1.5% of their mean, but 45% of the smallest), and their binding energies by up to 7%, though the cases that depend most on the k-mesh weren't among them. In 4 cases VASP, on the same structures, differed by up to 0.02 eV in the barrier (at most 8%) and up to 0.13 eV in the binding energy (29% of that one)."], "members": [{"member": "O in place of one S of the upper face", "rev-vdW-DF2": 3.75, "r²SCAN+rVV10": 3.36, "RPBE": 2.97}, {"member": "no defect", "rev-vdW-DF2": 3.63, "r²SCAN+rVV10": 3.07, "RPBE": 2.88}, {"member": "one S vacancy in the upper face", "rev-vdW-DF2": 3.16, "r²SCAN+rVV10": 2.96, "RPBE": 2.49}, {"member": "one Ta vacancy", "rev-vdW-DF2": 8.53, "r²SCAN+rVV10": 8.38, "RPBE": 7.85}, {"member": "two S vacancies, one in each face and as close as they can be", "rev-vdW-DF2": 3.31, "r²SCAN+rVV10": 3.18, "RPBE": 2.66}], "agreement": {"margin": 0.1, "all methods": {"on_each_member's_sign": {"agree": 5, "disagree": 0}, "on_each_pair's_order": {"agree": 8, "disagree": 1, "too_close_to_tell": 1}}, "r²SCAN+rVV10 against rev-vdW-DF2": {"on_each_member's_sign": {"agree": 5, "disagree": 0}, "on_each_pair's_order": {"agree": 9, "disagree": 1}, "mean_difference": -0.286, "mean_absolute_difference_as_percent_of_the_mean_size": 6.4, "mean_absolute_difference_in_changes_between_members_as_percent_of_their_mean_size": 9.8}, "RPBE against rev-vdW-DF2": {"on_each_member's_sign": {"agree": 5, "disagree": 0}, "on_each_pair's_order": {"agree": 9, "disagree": 0, "too_close_to_tell": 1}, "mean_difference": -0.706, "mean_absolute_difference_as_percent_of_the_mean_size": 15.8, "mean_absolute_difference_in_changes_between_members_as_percent_of_their_mean_size": 3.0}}}]}